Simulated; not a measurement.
{"formula": "NbV2Pt8", "space_group": "C2/m", "property": "electric field gradients and quadrupole couplings", "method": {"name": "r²SCAN", "program": "dft", "known_error": "These runs use the DFT code's usual PAW data, as the ground state did."}, "notes": ["The gradients are for atoms at rest. Vzz is the tensor's principal value of largest size. A coupling is the size of eQVzz/h, for the isotope's tabulated quadrupole moment Q (Stone, IAEA, INDC(NDS)-0833, 2021). A site's number counts its element's sites in the structure's order.", "Spin–orbit coupling is left out, which can move the gradients at and beside Pt. In our tests it moved some heavy elements' by next to nothing, and Bi's in Bi₂Se₃ by over half.", "The gradients are those of the magnetic state, whose order, uneven filling of the orbitals or slight distortion can give a site a gradient or an asymmetry that the structure's symmetry forbids. Where it makes a site's atoms differ, the largest is given. An NQR line leaves out the hyperfine field of that order, which would split it.", "The remaining notes are on the crystal's structure and ground state.", "r²SCAN can give a metal moments that are too large, or that the real one lacks, and can choose the wrong order."], "caution": "Some of these results are doubtful; see the notes after them.", "values": {"sites": {"Nb": {"Vzz_1e21_V_per_m2": -1.63, "asymmetry": 0.33, "isotope": "93Nb", "quadrupole_coupling_size_MHz": 12.6, "highest_NQR_line_MHz": 2.08}, "V": {"Vzz_1e21_V_per_m2": -1.2, "asymmetry": 0.29, "isotope": "51V", "quadrupole_coupling_size_MHz": 1.51, "highest_NQR_line_MHz": 0.322}, "Pt1": {"Vzz_1e21_V_per_m2": 8.73, "asymmetry": 0.28, "Vzz_axis": "at 53° to its shortest bond (to V)"}, "Pt2": {"Vzz_1e21_V_per_m2": -1.76, "asymmetry": 0.52, "Vzz_axis": "at 47° to its shortest bond (to V)"}, "Pt3": {"Vzz_1e21_V_per_m2": -12.2, "asymmetry": 0.96, "Vzz_axis": "at 47° to its shortest bond (to Pt)"}, "Pt4": {"Vzz_1e21_V_per_m2": 2.78, "asymmetry": 0.76, "Vzz_axis": "at 47° to its shortest bond (to V)"}}}, "structure": {"cell": {"a": 14.127, "b": 3.919, "c": 6.263, "beta": 106.81}, "sites": [["Nb", "2a", 0, 0, 0], ["V", "4i", 0.2794, 0, 0.3572], ["Pt", "4i", 0.1032, 0, 0.4524], ["Pt", "4i", 0.1823, 0, 0.9164], ["Pt", "4i", 0.3593, 0, 0.8077], ["Pt", "4i", 0.4548, 0, 0.2713]], "relaxed_in": "r²SCAN", "starting_structure": "a calculated one from the Alexandria database"}, "ground_state": {"method": "r²SCAN", "program": "dft", "energy_above_hull_meV_per_atom": 36, "magnetic_order": "antiferromagnetic", "kind_of_order_is_decided_in_this_method": false}, "notes_on_the_results": {"notes": ["By Löwdin's projections in the DFT code, Pt1's d orbitals hold 8.93 electrons, and dxy + dx²−y² − (dxz + dyz)/2 − dz² is −0.01, with z along the axis of Vzz; Pt3's d orbitals hold 8.94 electrons, and dxy + dx²−y² − (dxz + dyz)/2 − dz² is −0.03, with z along the axis of Vzz; Pt4's d orbitals hold 8.94 electrons, and dxy + dx²−y² − (dxz + dyz)/2 − dz² is +0.04, with z along the axis of Vzz. These counts move charge from anions to cations, so they compare only between sites with like neighbours, and to about 0.03 electron. A positive imbalance makes Vzz more positive, but uneven p orbitals, which aren't counted, often outweigh it.", "The gradient at Pt1, Pt2, Pt3 and Pt4 is what is left of large parts that cancel.", "At Nb and V, a coarser mesh of k-points may change the gradient by up to a quarter, or by 0.04 × 10²¹ V/m² where it is small.", "We haven't compared a gradient at Pt1, Pt2, Pt3 and Pt4 with measurement, so the known error doesn't cover it.", "Where the asymmetry is near 1, Vzz's sign and axis say little.", "The remaining notes are on the crystal's structure and ground state.", "The magnetic order is undecided, since the lowest states are too close to rank with confidence."]}, "run_times": {"this_property": ["r²SCAN single point with electric field gradients (22 atoms, 576 k-points, spin-polarised): 4.3 min on 16 vCPUs (Intel Xeon).", "r²SCAN single point with electric field gradients on a coarser k-mesh as a check (22 atoms, 300 k-points, spin-polarised): 5.9 min on 16 vCPUs (Intel Xeon).", "r²SCAN single point (22 atoms, 300 k-points, spin-polarised): 3.2 min on 16 vCPUs (AMD EPYC).", "Together these used 3.6 vCPU-hours."]}}